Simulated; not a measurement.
{"material": "amorphous Fe₈₄B₁₀Co₆", "nominal_atomic_percent": {"B": 10.0, "Co": 6.0, "Fe": 84.0}, "how_its_cells_were_made": "The learned potential PET-OMat-S 1.0 cooled 4 melts of about 100 atoms (starting temperature 2400 to 2600 K) at 66 to 70 K/ps, with its pressure corrected to DFT's, to 45% of their starting temperature, and then to 300 K in a few ps. VASP, in r²SCAN at one k-point, with collinear spin from a ferromagnetic start, then relaxed each glass's atoms and volume at 0 K. So fast a quench leaves more disorder than a real glass has, and the composition may really crystallise or unmix.", "cell": "Number 2 of 4. One cell's values scatter about the glass's.", "atoms_in_the_cell": {"B": 10, "Co": 6, "Fe": 84}, "structure": {"method": "A learned potential's quench, relaxed in r²SCAN by VASP.", "cubic_cell_side_angstrom": 10.413, "positions_angstrom": {"B": [[5.26, 6.74, 0.28], [6.9, 7.37, 5.8], [6.73, 4.26, 0.44], [0.4, 7.8, 9.81], [2.41, 8.48, 2.11], [5.77, 10.02, 6.89], [0.07, 0.05, 1.82], [9.25, 4.44, 7.4], [7.32, 9.53, 3.04], [9.83, 3.0, 4.71]], "Co": [[3.74, 10.08, 1.92], [6.6, 8.39, 1.43], [0.37, 7.29, 6.56], [5.42, 3.51, 7.4], [8.14, 1.05, 9.74], [3.64, 4.69, 5.79]], "Fe": [[5.07, 8.84, 10.16], [9.7, 1.78, 2.87], [8.49, 7.77, 2.77], [6.21, 7.65, 3.83], [8.11, 2.58, 1.06], [2.3, 6.31, 2.33], [8.55, 5.13, 0.67], [2.04, 0.9, 6.72], [8.49, 10.26, 1.46], [1.77, 1.57, 9.24], [4.6, 4.83, 1.46], [9.92, 5.93, 2.76], [1.8, 10.3, 0.65], [8.96, 7.48, 0.41], [7.78, 2.27, 7.84], [3.94, 0.55, 10.03], [4.96, 8.22, 5.9], [6.55, 8.27, 7.72], [9.78, 5.87, 8.93], [3.2, 5.88, 10.32], [7.88, 3.73, 5.93], [7.21, 9.53, 5.23], [8.44, 3.84, 3.27], [7.41, 5.71, 4.47], [10.11, 0.82, 8.11], [9.38, 9.81, 3.71], [3.69, 3.25, 9.68], [3.39, 3.71, 3.42], [2.99, 6.94, 6.32], [1.45, 4.27, 9.34], [0.76, 6.07, 0.48], [10.26, 1.55, 0.36], [1.8, 5.68, 4.59], [7.07, 6.77, 9.53], [6.3, 1.48, 5.93], [4.5, 7.17, 8.57], [6.15, 3.25, 2.25], [7.57, 9.18, 9.79], [5.7, 5.76, 6.6], [5.35, 9.78, 3.54], [9.68, 3.25, 9.13], [8.7, 1.35, 5.5], [4.27, 1.46, 7.84], [2.85, 1.04, 4.06], [9.27, 8.2, 8.19], [7.97, 10.26, 7.4], [10.33, 2.8, 6.78], [0.35, 8.31, 1.66], [8.82, 7.63, 5.17], [6.15, 0.51, 1.19], [2.53, 3.08, 7.46], [5.36, 5.02, 9.49], [0.57, 1.15, 4.84], [3.34, 8.27, 3.97], [2.14, 9.16, 5.81], [7.49, 4.46, 8.69], [7.37, 1.26, 3.4], [4.27, 0.05, 5.62], [4.0, 2.43, 5.64], [1.29, 9.25, 8.27], [5.07, 1.66, 3.61], [0.67, 7.74, 4.14], [3.84, 9.39, 7.93], [1.69, 3.22, 5.21], [1.6, 1.8, 2.13], [4.01, 2.12, 1.47], [5.96, 2.53, 10.01], [0.73, 3.91, 3.25], [4.46, 6.01, 3.96], [2.55, 8.19, 0.05], [2.32, 3.97, 1.2], [1.11, 5.06, 7.0], [4.38, 7.51, 1.93], [8.18, 6.2, 7.04], [10.1, 9.59, 6.11], [6.74, 5.98, 1.93], [3.48, 5.13, 8.01], [1.41, 9.88, 3.25], [10.34, 3.76, 1.06], [5.82, 3.84, 4.65], [10.09, 9.7, 10.09], [6.05, 0.3, 8.82], [1.77, 6.84, 8.54], [9.84, 5.1, 5.23]]}}, "density": {"method": "The volume that VASP's r²SCAN gave after the learned potential's quench.", "known_error": "Against 31 measured amorphous metals it was 3% high on average, and its root-mean-square error in a change was 9%.", "g_per_cm3": 7.58}}